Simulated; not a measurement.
{"material": "amorphous SiO₂/largely crystalline HfO₂ with an oxide layer of 50% Lu and 50% Sc", "family": "dipole layers between amorphous silica and largely crystalline hafnia", "design": {"dopant": "Sc", "codopant": "Lu", "share": 50}, "added_cations_1e14_per_cm2": {"Lu": 3.63, "Sc": 3.63}, "method": "Learned potentials made this structure. NEP89 quenched the two films, and PET-MAD relaxed them, and then, with every mass set to 25 u, melted the middle of the stack at 5000 K, held it at 3200 K for 4.5 ps, cooled it to 1400 K in 9 ps and then to 100 K, and relaxed it. r²SCAN at 500 eV (PAW, Γ point, dipole correction) then relaxed it for up to 12 steps, towards 0.12 eV/Å. Atoms tagged 0 stayed where the potentials put them, and those tagged 2 moved as one body. The undoped stacks' and crystalline oxides' values were calculated beforehand in the DFT code, with the same PAW files. A threshold shift is the vacuum step of a blank, which is the same stack with a layer of HfO₂, less this stack's.", "check_against_measurements": "This method missed its check: for six elements, differences between mean shifts were 0.32 V off, where 0.25 was allowed and predicting no change gives 0.44. That supports a large change's direction, and not its size. The other quantities are unchecked. No measured shift was compared for Lu. Measured with Sc alone, in other stacks: −0.05 V for a whole film of its oxide, with fixed charge taken out (Adachi et al., ECS Transactions 11(4), 157, 2007).", "limits": "There is no silicon channel, gate metal or fixed charge, and the layer was put at the interface by hand. The potentials have no explicit long-range electrostatics. PET-MAD's energies favour large dipoles more than r²SCAN's do, so it probably exaggerates differences between layers. The slab's free faces can set its gap. The melt's height is fixed by an assumed volume for each oxide, which the added thickness mostly repeats.", "note": "This is one small glass. Its step scatters from glass to glass by 0.6 to 1.2 V, depending on the layer, so only the mean of many is a prediction. A state's shares are as the DFT code divides it among the atoms, and another division would give other shares.", "zero_of_the_shifts": "The blank only adds HfO₂ to HfO₂, which should shift nothing, yet its vacuum step lies 0.26 ± 0.05 V from that of the stack with no layer, for an unknown cause. So the zero of these shifts is unsure by about that much, and those from the blank were mostly more negative than the measured ones. This layer's mean shift is negative from the blank and positive from the stack with no layer, so the calculation doesn't show which way it moves a threshold.", "threshold_shift_of_all_cells_V": {"mean": -0.151, "standard_error": 0.079, "cells": 128, "mean_from_the_stack_with_no_layer": 0.113}, "r2SCAN": {"vacuum_step_hafnia_less_silica_eV": -0.067, "slab_gap_eV": 3.467, "highest_filled_state_shares": {"Si": 0.01, "O": 0.9, "Hf": 0.02, "Lu": 0.05, "Sc": 0.02}, "lowest_empty_state_shares": {"Si": 0.44, "O": 0.56, "Hf": 0.0, "Lu": 0.0, "Sc": 0.0}, "threshold_shift_V": -0.784, "largest_force_left_eV_per_angstrom": 0.279, "dopants": {"Lu": {"effective_coordination_number": 5.8, "oxygen_bond_angstrom": 2.232, "share_of_its_oxygens_on_Si": 0.24, "share_of_its_oxygens_on_Hf": 0.71}, "Sc": {"effective_coordination_number": 4.54, "oxygen_bond_angstrom": 2.034, "share_of_its_oxygens_on_Si": 0.38, "share_of_its_oxygens_on_Hf": 0.5}}, "Si_O_Si_bridges": 43, "oxygens_on_one_Si": 9, "O_O_bonds": 0}, "structure_from_the_learned_potentials": {"cell_angstrom": [10.5, 10.5, 29.0], "elements": "Si O Si O O O O O O Si O O O O Si Si O Si O Si O O O O Si O Si Si O O Si O O Si Si Si O O O Si O Si O O O Si Si Si Si O O O O O O O O O O O Si Si O O Si O O Si O O O O O O O Hf Hf O O Hf O O O Hf O O Hf O Hf O O Hf O Hf O O Hf Hf O O Hf O O Hf O O O O Hf Hf Hf O O O O O Hf O Hf O O O O O O O O Hf Hf O O O Hf Hf Hf O O O O O O Hf Hf O Lu Sc O Lu Sc Sc O O O O Sc Lu O O O O Lu O O O", "tags": "00010100001101010001111001111001111101100101001000011001000111011110001111212111112121212121211111221211212122221112212222211211122122121222122211111111111111111111", "positions_angstrom": [[9.522, 5.212, 6.496], [1.116, 10.161, 7.706], [8.882, 2.516, 6.489], [2.001, 6.047, 12.266], [2.77, 6.05, 5.663], [8.323, 3.09, 12.447], [8.828, 3.955, 5.712], [6.67, 3.954, 9.062], [2.35, 8.626, 5.781], [1.227, 9.735, 6.117], [2.732, 8.554, 11.482], [6.721, 6.548, 14.028], [7.623, 1.512, 6.222], [4.807, 8.216, 10.206], [9.323, 7.994, 6.436], [3.396, 4.439, 9.251], [2.025, 3.406, 5.401], [4.542, 7.228, 8.946], [2.175, 1.933, 7.452], [4.276, 9.1, 11.484], [8.511, 1.332, 10.479], [0.103, 1.304, 9.055], [4.879, 0.749, 14.661], [5.944, 7.46, 8.128], [6.15, 8.318, 6.748], [4.826, 6.061, 16.277], [8.203, 6.904, 13.596], [10.334, 8.241, 9.416], [2.491, 0.735, 9.891], [8.635, 5.38, 7.863], [1.447, 2.0, 5.994], [6.911, 9.512, 14.659], [6.224, 2.277, 11.046], [8.144, 9.806, 13.58], [9.21, 4.359, 11.888], [1.838, 4.457, 11.895], [1.71, 0.561, 5.274], [4.249, 3.092, 9.625], [4.904, 8.892, 12.981], [3.375, 7.465, 6.232], [9.518, 6.581, 5.653], [7.625, 1.798, 11.734], [7.717, 8.217, 6.328], [4.311, 5.742, 9.542], [3.365, 7.484, 7.857], [2.111, 4.739, 6.377], [1.552, 7.597, 11.997], [8.258, 4.146, 8.839], [6.875, 0.624, 7.388], [3.033, 4.495, 7.673], [9.944, 7.774, 7.942], [4.685, 3.501, 19.484], [0.281, 4.032, 12.104], [5.924, 9.937, 6.84], [8.842, 2.826, 8.087], [9.706, 9.557, 9.967], [4.935, 7.755, 5.776], [0.576, 4.932, 6.876], [10.242, 9.147, 5.747], [2.144, 4.349, 10.268], [9.228, 0.514, 9.326], [5.806, 2.658, 9.525], [5.98, 1.523, 8.38], [0.63, 7.416, 10.481], [5.259, 9.692, 14.376], [8.932, 4.447, 10.274], [6.578, 9.04, 17.879], [1.67, 0.915, 8.604], [10.326, 1.927, 6.117], [8.086, 10.448, 8.233], [2.778, 3.38, 12.688], [8.882, 5.756, 12.624], [9.531, 10.347, 14.161], [8.337, 1.01, 19.914], [1.369, 4.595, 23.722], [1.407, 10.044, 18.038], [8.374, 6.04, 22.192], [6.319, 1.133, 18.043], [9.847, 8.884, 17.781], [9.972, 7.614, 19.587], [2.713, 3.573, 17.765], [10.313, 0.945, 18.064], [6.617, 2.205, 21.716], [10.181, 2.357, 19.599], [1.363, 2.152, 23.659], [8.363, 6.273, 20.099], [3.118, 3.448, 23.298], [1.32, 3.572, 19.859], [6.619, 3.455, 23.302], [1.351, 1.008, 20.051], [4.872, 9.846, 23.718], [2.97, 2.345, 19.522], [10.116, 7.447, 21.701], [3.254, 7.498, 19.645], [8.342, 3.503, 19.522], [1.392, 9.043, 16.123], [8.3, 10.286, 18.232], [6.466, 2.498, 19.581], [6.622, 10.174, 21.905], [8.375, 9.852, 23.716], [4.543, 4.48, 17.495], [3.122, 4.919, 21.906], [1.328, 6.266, 20.0], [6.695, 7.498, 19.542], [10.119, 10.174, 21.895], [1.315, 8.733, 19.512], [3.117, 2.198, 21.711], [1.18, 1.478, 15.521], [4.872, 0.789, 22.196], [10.122, 8.701, 23.284], [1.37, 0.786, 22.184], [10.111, 2.201, 21.705], [7.462, 0.543, 12.716], [6.478, 3.748, 17.814], [9.973, 6.212, 18.024], [8.37, 2.159, 23.668], [4.872, 6.037, 22.195], [8.317, 8.804, 19.786], [3.124, 8.7, 23.289], [6.632, 7.453, 21.71], [3.126, 7.446, 21.706], [3.124, 10.17, 21.898], [4.866, 4.598, 23.726], [3.094, 0.797, 18.088], [7.168, 6.398, 17.79], [1.372, 7.404, 23.654], [4.84, 1.019, 20.08], [1.323, 5.043, 18.278], [8.373, 4.709, 17.876], [8.382, 7.409, 23.667], [6.621, 4.925, 21.913], [4.536, 0.157, 11.264], [8.37, 0.793, 22.19], [1.371, 6.032, 22.188], [4.848, 10.162, 18.504], [4.865, 2.155, 23.672], [8.321, 0.895, 16.484], [4.877, 7.405, 23.665], [8.371, 4.603, 23.723], [10.121, 4.919, 21.902], [4.968, 6.328, 20.055], [6.627, 8.702, 23.294], [10.118, 3.449, 23.294], [1.373, 9.846, 23.709], [3.14, 7.375, 16.302], [3.153, 1.446, 11.594], [10.299, 3.593, 17.827], [6.629, 2.252, 16.154], [9.919, 2.116, 16.336], [10.418, 7.451, 16.309], [4.632, 3.165, 15.953], [8.385, 3.588, 16.14], [8.327, 8.37, 12.81], [4.691, 8.71, 15.536], [0.982, 10.127, 14.304], [6.479, 7.375, 15.942], [8.931, 7.122, 15.076], [3.339, 8.758, 17.959], [3.154, 6.088, 18.185], [2.369, 0.669, 13.226], [3.087, 2.126, 14.766], [1.379, 6.104, 16.332], [4.942, 8.802, 19.917], [0.878, 8.293, 13.249]]}, "structure_after_r2SCAN": {"cell_angstrom": [10.5, 10.5, 29.0], "elements": "Si O Si O O O O O O Si O O O O Si Si O Si O Si O O O O Si O Si Si O O Si O O Si Si Si O O O Si O Si O O O Si Si Si Si O O O O O O O O O O O Si Si O O Si O O Si O O O O O O O Hf Hf O O Hf O O O Hf O O Hf O Hf O O Hf O Hf O O Hf Hf O O Hf O O Hf O O O O Hf Hf Hf O O O O O Hf O Hf O O O O O O O O Hf Hf O O O Hf Hf Hf O O O O O O Hf Hf O Lu Sc O Lu Sc Sc O O O O Sc Lu O O O O Lu O O O", "tags": "00010100001101010001111001111001111101100101001000011001000111011110001111212111112121212121211111221211212122221112212222211211122122121222122211111111111111111111", "positions_angstrom": [[9.522, 5.212, 6.496], [1.116, 10.161, 7.706], [8.882, 2.516, 6.489], [2.053, 5.96, 12.178], [2.77, 6.05, 5.663], [8.297, 3.042, 12.384], [8.828, 3.955, 5.712], [6.67, 3.954, 9.062], [2.35, 8.626, 5.781], [1.227, 9.735, 6.117], [2.466, 8.492, 11.21], [6.356, 6.399, 13.377], [7.623, 1.512, 6.222], [4.733, 8.191, 10.211], [9.323, 7.994, 6.436], [3.367, 4.452, 9.242], [2.025, 3.406, 5.401], [4.542, 7.228, 8.946], [2.175, 1.933, 7.452], [4.024, 8.991, 11.441], [8.468, 1.243, 10.496], [0.091, 1.283, 9.071], [4.71, 0.588, 14.463], [5.944, 7.46, 8.128], [6.15, 8.318, 6.748], [4.494, 5.832, 15.749], [7.844, 6.844, 13.101], [10.246, 8.157, 9.438], [2.508, 0.809, 9.896], [8.635, 5.38, 7.863], [1.447, 2.0, 5.994], [6.575, 9.216, 14.27], [6.156, 2.27, 11.002], [7.837, 9.666, 13.293], [9.195, 4.293, 11.815], [1.812, 4.376, 11.794], [1.71, 0.561, 5.274], [4.225, 3.113, 9.561], [4.322, 8.59, 13.01], [3.375, 7.465, 6.232], [9.518, 6.581, 5.653], [7.541, 1.781, 11.685], [7.717, 8.217, 6.328], [4.301, 5.741, 9.532], [3.365, 7.484, 7.857], [2.111, 4.739, 6.377], [1.422, 7.414, 11.826], [8.258, 4.146, 8.839], [6.875, 0.624, 7.388], [3.033, 4.495, 7.673], [9.944, 7.774, 7.942], [4.275, 2.926, 18.876], [0.25, 4.027, 12.111], [5.924, 9.937, 6.84], [8.842, 2.826, 8.087], [9.724, 9.518, 9.978], [4.935, 7.755, 5.776], [0.576, 4.932, 6.876], [10.242, 9.147, 5.747], [2.04, 4.369, 10.148], [9.229, 0.476, 9.338], [5.766, 2.68, 9.49], [5.98, 1.523, 8.38], [0.454, 7.17, 10.411], [4.943, 9.516, 14.215], [9.018, 4.335, 10.21], [6.322, 8.551, 17.252], [1.67, 0.915, 8.604], [10.326, 1.927, 6.117], [8.086, 10.448, 8.233], [2.74, 3.271, 12.474], [8.768, 5.741, 12.341], [9.247, 10.116, 13.872], [7.866, 0.385, 19.269], [0.968, 3.892, 23.013], [0.987, 9.537, 17.57], [7.974, 5.337, 21.483], [5.789, 0.71, 17.336], [9.589, 8.434, 17.224], [9.627, 7.018, 18.93], [2.405, 3.156, 16.973], [9.879, 0.466, 17.471], [6.217, 1.501, 21.007], [9.816, 1.855, 18.947], [0.962, 1.448, 22.95], [7.993, 5.568, 19.358], [2.717, 2.744, 22.589], [1.019, 2.95, 19.125], [6.218, 2.751, 22.593], [1.071, 0.337, 19.31], [4.472, 9.142, 23.01], [2.655, 1.754, 18.818], [9.715, 6.744, 20.992], [2.873, 6.992, 18.992], [8.006, 2.864, 18.917], [1.067, 8.703, 15.594], [7.991, 9.752, 17.614], [6.075, 1.92, 18.927], [6.222, 9.471, 21.196], [7.974, 9.149, 23.007], [4.262, 4.239, 17.034], [2.722, 4.215, 21.198], [0.892, 5.6, 19.308], [6.33, 6.95, 18.868], [9.718, 9.47, 21.186], [0.915, 8.115, 18.998], [2.716, 1.494, 21.002], [0.702, 1.14, 15.152], [4.472, 0.085, 21.487], [9.722, 7.998, 22.576], [0.969, 0.082, 21.475], [9.71, 1.498, 20.996], [7.215, 0.575, 12.687], [6.142, 3.36, 17.368], [9.627, 5.76, 17.281], [7.97, 1.456, 22.959], [4.472, 5.333, 21.486], [7.974, 8.165, 19.162], [2.723, 7.996, 22.58], [6.232, 6.749, 21.001], [2.725, 6.742, 20.997], [2.724, 9.467, 21.189], [4.466, 3.894, 23.018], [2.764, 0.433, 17.126], [6.806, 5.923, 17.132], [0.971, 6.701, 22.945], [4.372, 0.358, 19.352], [0.938, 4.541, 17.54], [8.023, 4.256, 17.385], [7.981, 6.705, 22.958], [6.221, 4.222, 21.204], [4.489, 0.007, 11.385], [7.969, 0.089, 21.481], [0.971, 5.328, 21.479], [4.497, 9.59, 17.659], [4.464, 1.451, 22.963], [7.856, 0.464, 15.972], [4.477, 6.702, 22.956], [7.971, 3.899, 23.014], [9.72, 4.215, 21.193], [4.584, 5.668, 19.266], [6.227, 7.999, 22.586], [9.717, 2.745, 22.585], [0.972, 9.142, 23.0], [2.76, 7.032, 15.657], [3.124, 1.375, 11.718], [9.908, 3.144, 17.224], [6.248, 1.938, 15.564], [9.422, 1.663, 15.734], [10.116, 7.117, 15.635], [4.428, 3.052, 15.449], [8.001, 3.218, 15.568], [7.997, 8.33, 12.348], [4.408, 8.702, 15.523], [0.721, 9.924, 13.958], [6.187, 7.051, 15.418], [8.424, 7.064, 14.634], [2.792, 8.356, 17.442], [2.708, 5.682, 17.495], [2.26, 0.46, 13.19], [2.798, 1.64, 15.179], [1.036, 5.75, 15.618], [4.604, 8.176, 19.11], [0.628, 8.024, 13.042]]}, "run_times": ["melt and quench of 2 cells with the learned potential PET-MAD, 64 runs (164 atoms): 2,068 to 5,318 s each on 4 vCPUs (AMD EPYC, Intel Xeon).", "r²SCAN relaxation, 128 runs (164 atoms): 130 to 958 s each on 16 vCPUs (AMD EPYC, Intel Xeon).", "HSE06 single point, 4 runs (164 atoms): 495 to 709 s each on 16 vCPUs (AMD EPYC)."]}